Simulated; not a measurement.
{"formula": "ZrPd5Sb", "space_group": "P4/mmm", "property": "optical response and colour of a metal", "method": {"name": "r²SCAN", "program": "dft", "known_error": "In our tests on 21 metals, its reflectance near 633 nm missed the measured one by 4 percentage points in the median, but by 19 to 28 in copper, TiN and AuAl₂, and in an earlier test by 38 in VN."}, "notes": ["The spectrum is that of independent particles, without local fields or spin–orbit coupling. The free electrons' damping isn't calculated, but taken as 0.1 eV. The transitions between bands are smeared by 0.1 eV, and their lifetimes, which would smooth peaks and dips, are left out.", "A reflectance is a flat surface's at normal incidence, and the colour is that of its mirror reflection in daylight. They and ε are means over polarisations. The film is free-standing and has that mean ε, and the sunlight is AM1.5G. The sphere is far smaller than the wavelength, and a value for a range is a mean over photon energy.", "The lowest plasmon is taken as the first energy at which ε₁ rises through zero with an ε₂ under 2, or under 5 if that zero is sharp."], "values": {"unscreened_plasma_energy_of_free_electrons_eV": 2.47, "least_unscreened_plasma_energy_over_polarisations_eV": 2.13, "polarisation_of_plasmon_and_onset": "across c", "lowest_plasmon_eV": null, "interband_onset_eV": null, "reflectance_percent": {"450 nm": 55, "550 nm": 62, "633 nm": 63, "650 nm": 62}, "permittivity_at_633_nm": {"ε1": 8.6, "ε2": 32}, "interband_ε2": {"0.5 eV": 29, "0.75 eV": 57, "1 eV": 33, "1.25 eV": 25, "1.5 eV": 31, "2 eV": 33, "3 eV": 15, "5 eV": 8.1}, "colour_CIELAB": {"L*": 83, "a*": -1, "b*": 5, "C*": 5}, "sunlight_absorbed_by_an_opaque_piece_percent": 41, "daylight_through_a_10_nm_film_percent": 13, "width_of_hyperbolic_range_eV": 0.0, "absorption_of_a_small_sphere_in_water_um2_per_um3": {"400 to 700 nm": 12, "700 to 1350 nm": 3.2}, "mean_interband_ε2_from_800_to_2500_nm": 36}, "structure": {"cell": {"a": 4.036, "c": 7.515}, "sites": [["Zr", "1a", 0, 0, 0], ["Pd", "1c", 0.5, 0.5, 0], ["Pd", "4i", 0, 0.5, 0.2617], ["Sb", "1d", 0.5, 0.5, 0.5]], "relaxed_in": "r²SCAN", "starting_structure": "a calculated one from the Alexandria database"}, "ground_state": {"method": "r²SCAN", "program": "dft", "energy_above_hull_meV_per_atom": 29, "magnetic_order": "none"}, "notes_on_the_results": {"notes": ["The free electrons' plasma energy is 2.47 eV (2.6 across c and 2.1 along c). The plasmon is given for light polarised across c, where the crystal conducts best. That polarisation's ε₁ first rises through zero at 0.33 eV, but with an ε₂ of 24 that is too damped to count as a plasmon. That polarisation has no plasmon up to 24 eV.", "Up to 8 eV, the mean ε₂ of the transitions between bands has local peaks of 58 at 0.8 eV and 38 at 1.7 eV. For light polarised across c, the ε₂ of the transitions between bands is already over 1 at 0.3 eV, the lowest energy that is looked at, so no onset is given.", "At 633 nm, by axis, ε is −6.9 + 30i across c and 39 + 35i along c. Depending on the polarisation, it reflects 64% across c and 60% along c, a contrast of 5 points by the unrounded values.", "The absorption of a small sphere of it in water has no strong, clear peak between 0.5 and 5 eV, but rises to 66 μm² per μm³ by 5 eV. The sphere's plasmon needs ε₁ near −3.5 and a small ε₂.", "From 2.77 eV to 3.32 eV, ε₁ is negative for one polarisation and positive for another, and that is the widest of several such stretches. But to count as hyperbolic it has to be larger in size than ε₂ in both, and no such range is 0.05 eV wide. Within that stretch it comes nearest at 3.08 eV, where ε is 3.3 + 15i across c and −13 + 16i along c."]}, "run_times": {"this_property": ["r²SCAN single point with independent-particle optics (7 atoms, 486 k-points, 126 bands, k·p interpolation between the k-points): 74 s on 4 vCPUs (AMD EPYC)."]}}